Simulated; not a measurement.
{"formula": "Na6MnF12", "space_group": "P-1", "property": "effective masses", "method": {"name": "r²SCAN+U without spin–orbit coupling or phonons, as the bare bands' conductivity masses, averaged over each edge's carriers at 300 K", "program": "The DFT code and BoltzTraP2 26.3.1"}, "notes": ["A carrier's mass is the harmonic mean over directions.", "The distance to the next band is the least at one k-point, among the states within 0.1 eV of the edge.", "A density-of-states mass is that of one band with both spins which would hold as many carriers.", "The moments are held in their order, which a real crystal may have lost at 300 K. Another order, even of nearly the same energy, can halve or double a heavy mass.", "Values are capped at 50 mₑ. A heavier mass is only rough, and the interpolation's noise can make it far too light.", "These masses can depend strongly on the U, and with the same U two codes differed by a quarter in one of our tests. Real carriers in such a crystal may hop as small polarons, which are left out.", "Coordinates of k are in the reciprocal axes of the conventional cell.", "The remaining notes are on the crystal's structure and ground state.", "In our tests on five chlorides and bromides, the gap in r²SCAN with a U was up to 1.5 eV too narrow. We have tested no fluoride, whose gap may be several eV too narrow.", "r²SCAN+U can choose the wrong magnetic order, or give one to a crystal that really has none."], "caution": "Some of these results are doubtful; see the notes after them.", "structure": {"cell": {"a": 6.28, "b": 6.398, "c": 6.454, "alpha": 101.72, "beta": 93.56, "gamma": 99.99}, "sites": [["Na", "2i", 0.1594, 0.2764, 0.6035], ["Na", "2i", 0.2982, 0.5878, 0.1269], ["Na", "2i", 0.3821, 0.8312, 0.7137], ["Mn", "1a", 0, 0, 0], ["F", "2i", 0.0271, 0.9382, 0.7156], ["F", "2i", 0.0308, 0.2834, 0.9853], ["F", "2i", 0.1309, 0.5656, 0.4408], ["F", "2i", 0.2902, 0.0205, 0.0491], ["F", "2i", 0.4044, 0.5293, 0.8029], ["F", "2i", 0.4757, 0.1453, 0.5954]], "relaxed_in": "r²SCAN+U (U = 1.7 eV on Mn)", "starting_structure": "a calculated one from the Alexandria database"}, "values": {"electron_mass_mₑ": 47, "electron_masses_by_direction_mₑ": {"at 23° from the normal to the ac plane": 25, "at 7° from [10−1]": 44, "at 9° from [1−11]": "over 50"}, "electron_density_of_states_mass_mₑ": 15, "effective_density_of_conduction_states_at_300_K_per_cm3": 1.5e+21, "conduction_bottom_at": "zone-boundary point k = (0.5, −0.5, 0)", "distance_to_the_next_conduction_band_of_its_spin_eV": 0.25, "distance_to_the_conduction_bottom_of_the_other_spin_eV": 2.59, "hole_mass_mₑ": "over 50", "hole_masses_by_direction_mₑ": {"at 2° from c": 28, "at 13° from b": "over 50", "at 8° from the normal to the bc plane": "over 50"}, "hole_density_of_states_mass_mₑ": 18, "effective_density_of_valence_states_at_300_K_per_cm3": 1.8e+21, "valence_top_at": "zone-boundary point k = (0, 0.5, 0)", "distance_to_the_next_valence_band_of_its_spin_eV": 0.16, "distance_to_the_valence_top_of_the_other_spin_eV": 0.1}, "ground_state": {"method": "r²SCAN+U", "program": "dft", "energy_above_hull_meV_per_atom": 26, "magnetic_order": "ferrimagnetic", "kind_of_order_is_decided_in_this_method": false}, "notes_on_the_results": {"notes": ["Electrons, whose edge lies at the zone-boundary point k = (0.5, −0.5, 0): 24.8 mₑ at 23° from the normal to the ac plane, 44.5 at 7° from [10−1] and 1400 at 9° from [1−11], with a harmonic mean of 47.3. Their density-of-states mass, that of one band with both spins which would hold as many carriers as all their valleys do, is 15.0 mₑ. At the edge's own wavevector, the next band of its spin lies 0.35 eV higher. Among the states within 0.1 eV of the edge, that vertical distance falls to about 0.25 eV. The other spin's edge lies about 2.59 eV higher.", "The valence band comes within 0.02 eV of its top at the zone-boundary point k = (0.5, −0.5, 0) too.", "Holes, whose edge lies at the zone-boundary point k = (0, 0.5, 0): 27.6 mₑ at 2° from c, 560 at 13° from b and 1600 at 8° from the normal to the bc plane, with a harmonic mean of 77. Their band comes within 0.02 eV of that edge at the zone-boundary point k = (0.5, −0.5, 0), where the gap counts as direct. Their density-of-states mass, that of one band with both spins which would hold as many carriers as all their valleys do, is 17.5 mₑ. At the edge's own wavevector, the next band of its spin lies 0.35 eV lower. Among the states within 0.1 eV of the edge, that vertical distance falls to about 0.16 eV. The other spin's edge lies about 0.10 eV lower.", "The gap of these bands, 0.88 eV, is well under HSE06's, 2.18, but HSE06 can overstate the gaps of such compounds, so either may be the nearer.", "The remaining notes are on the crystal's structure and ground state.", "The crystal's relaxation began in space group R-3 with 19 atoms in the primitive cell, and didn't keep that symmetry.", "The magnetic order is undecided, since the lowest states are too close to rank with confidence."], "on_the_method": {"known_error": "We have no test on magnets or on bands as narrow as its electrons' and holes', whose masses depend strongly on the functional and the U, and whose real carriers often hop as small polarons."}}, "run_times": {"this_property": ["r²SCAN+U single point with band energies, 3 runs (19 atoms, 180 k-points, spin-polarised): from 1.9 min (bands at 1 k-point) to 2.5 min (bands at 122 k-points) on 4 vCPUs (Intel Xeon), summing to 6.4 min.", "r²SCAN+U single point with band energies, 2 runs (19 atoms, 180 k-points, bands at 320 k-points, spin-polarised): 2.3 to 4.6 min each on 16 vCPUs (Intel Xeon).", "BoltzTraP2, band interpolation and Boltzmann transport (19 atoms, 8 bands, 122 irreducible k-points): 6 s on 4 vCPUs (AMD EPYC).", "Together these used 2.3 vCPU-hours."]}}